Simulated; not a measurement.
{"formula": "Mg3Pt2", "space_group": "P-3m1", "property": "Bader charges", "method": {"name": "r²SCAN, with Bader's analysis of the density", "program": "our DFT code", "known_error": "In our tests on over 100 crystals, our DFT code's and VASP's mean charges of an element differed by 0.01 e in the median, and by about 0.3 e at most, in perchlorates, where our DFT code's match a calculation with all the electrons."}, "notes": ["A Bader charge is not an oxidation state: in a salt it's usually smaller, and in an alloy it also counts how the atoms share the space.", "Our own script averages the atoms' charges, and gives any maximum of the density on a bond between two like atoms of a non-metal or metalloid to those atoms.", "Electrons between the atoms, as in an electride, count as an atom's unless the density has a maximum there.", "The values leave out spin–orbit coupling."], "caution": "The crystal's structure or ground state is in some doubt; see the notes after the results.", "structure": {"cell": {"a": 4.438, "c": 5.381}, "sites": [["Mg", "1a", 0, 0, 0], ["Mg", "2d", "1/3", "2/3", 0.3504], ["Pt", "2d", "1/3", "2/3", 0.8476]], "relaxed_in": "r²SCAN", "starting_structure": "a calculated one from the Alexandria database"}, "values": {"mean_charges_e": {"Mg": 1.57, "Pt": -2.35}, "mean_basin_volumes_Å3": {"Mg": 6.3, "Pt": 36.4}}, "ground_state": {"method": "r²SCAN", "program": "our DFT code", "energy_above_hull_meV_per_atom": 71, "magnetic_order": "none"}, "notes_on_the_results": {"notes": ["The remaining notes are on the crystal's structure and ground state.", "The crystal lies 71 meV per atom above another structure of this formula, one from our own calculations in space group C2/c."]}, "run_times": {"this_property": ["Our DFT code, r²SCAN single point with Bader charges (5 atoms, 972 k-points): 16 s on 4 vCPUs (Intel Xeon)."]}}